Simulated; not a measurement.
{"formula": "Ba2Yb(BO3)2Cl", "space_group": "P2_1/m", "property": "Bader charges", "method": {"name": "r²SCAN, with Bader's analysis of the density", "program": "our DFT code", "known_error": "In our tests on over 100 crystals, our DFT code's and VASP's mean charges of an element differed by 0.01 e in the median, and by about 0.3 e at most, in perchlorates, where our DFT code's match a calculation with all the electrons."}, "notes": ["A Bader charge is not an oxidation state: in a salt it's usually smaller, and in an alloy it also counts how the atoms share the space.", "Our own script averages the atoms' charges, and gives any maximum of the density on a bond between two like atoms of a non-metal or metalloid to those atoms.", "The values leave out spin–orbit coupling.", "The remaining notes are on the crystal's structure and ground state.", "r²SCAN binds trivalent Yb too weakly, by about 0.6 eV for each Yb atom beyond its usual error, and divalent YbCl₂ by 0.4, in our tests against measurement. It also puts Yb's filled 4f levels too high, which narrows the gap of a compound of divalent Yb or closes it.", "Beside the open 4f shell of trivalent Ce, Eu or Yb, the gap in r²SCAN usually opens at the 4f levels, and was 4 to 8 times too narrow in our tests on five oxides.", "With spin–orbit coupling a gap in r²SCAN is usually too narrow, so it needn't be nearer the real one than the gap without.", "r²SCAN can choose the wrong magnetic order, or give one to a crystal that really has none."], "caution": "The crystal's structure or ground state is in some doubt; see the notes after the results.", "values": {"mean_charges_e": {"Ba": 1.63, "Yb": 2.23, "B": 2.4, "O": -1.57, "Cl": -0.83}, "mean_basin_volumes_Å3": {"Ba": 24.7, "Yb": 12.0, "B": 1.7, "O": 15.3, "Cl": 32.4}}, "structure": {"cell": {"a": 6.399, "b": 5.275, "c": 11.246, "beta": 96.25}, "sites": [["Ba", "2e", 0.0915, 0.25, 0.2042], ["Ba", "2e", 0.3441, 0.25, 0.5767], ["Yb", "2e", 0.3477, 0.25, 0.9145], ["B", "2e", 0.6231, 0.25, 0.2715], ["B", "2e", 0.7885, 0.25, 0.9287], ["O", "2e", 0.4769, 0.25, 0.3522], ["O", "2e", 0.9938, 0.25, 0.91], ["O", "4f", 0.2917, 0.5263, 0.7657], ["O", "4f", 0.3276, 0.5297, 0.0653], ["Cl", "2e", 0.8517, 0.25, 0.5873]], "relaxed_in": "r²SCAN", "starting_structure": "a measured one from the Crystallography Open Database"}, "ground_state": {"method": "r²SCAN", "program": "our DFT code", "energy_above_hull_meV_per_atom": 0, "magnetic_order": "ferromagnetic", "kind_of_order_is_decided_in_this_method": false}, "notes_on_the_results": {"notes": ["The remaining notes are on the crystal's structure and ground state.", "The magnetic order is undecided, since the lowest states are too close to rank with confidence.", "The gap depends on the order: in r²SCAN and on the same k-points, another state, with opposed spins and no net moment, has a gap that is 0.15 eV wider."]}, "run_times": {"this_property": ["Our DFT code, r²SCAN single point with Bader charges (24 atoms, 120 k-points, spin-polarised): 2.1 min on 16 vCPUs (AMD EPYC)."]}}